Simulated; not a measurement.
{"formula": "Y3Cu2Zn4", "space_group": "C2/m", "property": "plasma frequency and Fermi velocity", "method": {"name": "r²SCAN", "program": "The DFT code and BoltzTraP2 26.3.1", "known_error": "In our tests on 28 metals, its plasma frequencies missed the measured ones by 13% in the median and were mostly too high, most of all in the magnets Fe and FeSn, at 1.7 and 2.6 times the measured."}, "notes": ["BoltzTraP2 interpolated the bands from 2573 irreducible k-points. The sums over the Fermi surface are at 300 K, without spin–orbit coupling. The plasma frequency is Drude's, unscreened. All electrons are taken to have one mean free path λ, which isn't calculated. Correlations that make electrons heavier are left out."], "structure": {"cell": {"a": 10.415, "b": 4.334, "c": 8.312, "beta": 111.54}, "sites": [["Y", "2a", 0, 0, 0], ["Y", "4i", 0.3261, 0, 0.3426], ["Cu", "4i", 0.3981, 0, 0.7296], ["Zn", "4i", 0.0438, 0, 0.3774], ["Zn", "4i", 0.2772, 0, 0.9409]], "relaxed_in": "r²SCAN", "starting_structure": "a calculated one from the Alexandria database"}, "values": {"plasma_frequency_eV": 4.62, "rms_fermi_velocity_1e5_m_per_s": 4.48, "resistivity_times_mean_free_path_1e-16_ohm_m2": 11.5, "lowest_plasma_frequency_eV": 4.22, "highest_plasma_frequency_eV": 5.07, "resistivity_times_mean_free_path_along_best_axis_1e-16_ohm_m2": 10.5, "resistivity_times_mean_free_path_along_worst_axis_1e-16_ohm_m2": 12.8}, "ground_state": {"method": "r²SCAN", "program": "dft", "energy_above_hull_meV_per_atom": 22, "magnetic_order": "none"}, "notes_on_the_results": {"notes": ["The plasma frequency is 5.07 eV along b, 4.51 at 7° from c and 4.22 at 7° from the normal to the bc plane, with a root mean square of 4.62. On their own k-mesh, these sums have 0.79 states per eV and atom at the Fermi level.", "The resistivity times λ is 10.5 × 10⁻¹⁶ Ω m² along b, 11.4 at 21° from the normal to the ab plane and 12.8 at 9° from [10−1], with a harmonic mean of 11.5."]}, "run_times": {"this_property": ["r²SCAN single point with band energies, 8 runs (9 atoms, 288 k-points): from 12 s (bands at 134 k-points) to 27 s (bands at 1,286 k-points) on 16 vCPUs (AMD EPYC), summing to 2.5 min.", "BoltzTraP2, band interpolation and Boltzmann transport, 4 runs (9 atoms): from 7 s (7 bands, 134 irreducible k-points) to 57 s (8 bands, 2,573 irreducible k-points) on 4 vCPUs (AMD EPYC), summing to 86 s.", "Together these used 47 vCPU-minutes."]}}